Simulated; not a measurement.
{"formula": "InRhSbO6", "space_group": "P-31c", "property": "magnetic ordering temperature, exchange couplings and magnons", "method": {"name": "r²SCAN linear response, with a classical Monte Carlo", "program": "The DFT code and UppASD 6.0.2"}, "notes": ["These values belong to the calculated collinear order, which may well not be the real one, and another order would have others.", "The spins are turned slightly, with all the electrons free to relax, and the energy is mapped on E = −Σ J e·e over pairs of unit vectors, so a positive J favours parallel spins.", "The Curie–Weiss temperature is much rougher than an ordering temperature, and can have the wrong sign where couplings compete.", "A coupling's neighbours are the number of such pairs that an atom of its first site has, on average.", "The values leave out spin–orbit coupling.", "The remaining notes are on the crystal's structure and ground state.", "Without a U, r²SCAN can turn an insulating oxide or halide with moments into a metal.", "The magnetic orders were compared without spin–orbit coupling, which is strong on Rh, and can change which is lowest.", "r²SCAN can give a metal moments that are too large, or that the real one lacks, and can choose the wrong order."], "caution": "Some of these results are doubtful; see the notes after them.", "structure": {"cell": {"a": 5.184, "c": 9.091}, "sites": [["In", "2b", 0, 0, 0], ["Rh", "2c", "1/3", "2/3", 0.25], ["Sb", "2d", "2/3", "1/3", 0.25], ["O", "12i", 0.0007, 0.352, 0.1333]], "relaxed_in": "r²SCAN", "starting_structure": "a calculated one from the Alexandria database"}, "values": {"curie_temperature_K": 122, "mean_field_temperature_K": 173, "curie_weiss_temperature_K": 173, "model_keeps_the_order": true, "magnon_bandwidth_meV": 128, "spin_wave_stiffness_meV_Å2": 281, "exchange_stiffness_pJ_per_m": 1.1, "mean_spins_with_what_they_induce_μB": {"Rh": 1.0}, "chief_couplings": [{"pair": "Rh–Rh", "distance_Å": 5.18, "neighbours": 6, "J_meV": 6.25}, {"pair": "Rh–Rh", "distance_Å": 5.44, "neighbours": 6, "J_meV": 2.08}, {"pair": "Rh–Rh", "distance_Å": 7.52, "neighbours": 6, "J_meV": -0.24}, {"pair": "Rh–Rh", "distance_Å": 9.13, "neighbours": 12, "J_meV": -0.14}, {"pair": "Rh–Rh", "distance_Å": 10.37, "neighbours": 6, "J_meV": -0.26}]}, "ground_state": {"method": "r²SCAN", "program": "dft", "energy_above_hull_meV_per_atom": 79, "magnetic_order": "ferromagnetic"}, "notes_on_the_results": {"notes": ["An oxide or a halide without a gap is often a false metal, whose couplings can be far from the real crystal's.", "In this calculation it is a metal.", "All of one atom's couplings add up to: Rh +44.7 meV. The model fades them out between 12 and 24 Å, and each sum is of the faded ones, though the chief couplings are given whole.", "In the model this order is stable against every small turn, so no spiral, canting or other order lies lower.", "Moments this small change their size as they turn, which the model leaves out, so the temperatures may be wrong by a factor of two or more.", "The magnons are from linear spin-wave theory without anisotropy. Their stiffness is the geometric mean of three principal values that run from 140 to 390 meV Å². The higher magnons would be broadened by the electrons' spin flips. The model holds these small moments at a fixed size, so its magnons may be far off.", "The response is on a k-mesh of 600 points, with a smearing of 0.1 eV.", "A metal's distant couplings converge slowly. In our test on 142 metals of up to 16 atoms, by the force theorem, a k-mesh 1.5 times as fine, with the couplings faded out by 36 Å, changed the mean-field temperature by a median 1%. It changed those stiffnesses and magnon speeds that we would give as values by a median 3%, and one in ten by over 14%, and it reversed the order's stability against small turns in 9 of the metals.", "The remaining notes are on the crystal's structure and ground state.", "The Rh ions lie on a symmetry axis and, by a rough count from the net moment, may have their d level partly filled. Uniform strains that split it led to no clearly lower state, but no run started from a Jahn–Teller distortion that alternates from ion to ion. So r²SCAN could have missed a gap that needs such a distortion, or an order of the orbitals or charges."]}, "run_times": {"this_property": ["r²SCAN single point (18 atoms, 75 k-points, spin-polarised, light settings): 11 s on 4 vCPUs (AMD EPYC).", "r²SCAN single point with exchange couplings (18 atoms, 600 k-points, spin-polarised): 14 min on 8 vCPUs (Intel Xeon).", "UppASD, classical Heisenberg Monte Carlo temperature scan with the model's ground state and spin waves (2 spins and 550 couplings per cell, supercells of some thousands of spins): 2.5 min on 2 vCPUs (Intel Xeon).", "Together these used 2.0 vCPU-hours."]}}